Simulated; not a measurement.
{"formula": "Ba2YTaS6", "space_group": "Fm-3m", "property": "infrared spectrum", "method": {"name": "r²SCAN+rVV10, from the harmonic vibrations at Γ and the Born charges, with the response to a field in r²SCAN", "program": "dft", "known_error": "In our tests of r²SCAN on 200 measured infrared and Raman lines of 41 crystals, half of the frequencies were within 1.6% and nine in ten within 7%, soft ones worst, but no intensity was compared with a measurement."}, "notes": ["By symmetry, the optical modes are A1g + Eg + 2T2g, seen in Raman spectra alone; 4T1u, seen in infrared spectra alone; and T1g + T2u, seen in neither.", "Only a few kinds of bond are examined in naming a mode's motion, so it may also stretch others.", "The lines are at their harmonic, transverse frequencies, and a negative one is imaginary. Stability away from Γ wasn't calculated. Intensities are areas, averaged over directions and for a mole of the formula as it's written. A relative one has the largest as 100, and is null where symmetry forbids the line. Only the main shares of the kinetic energy are given.", "The values leave out spin–orbit coupling."], "caution": "Some of these results are doubtful; see the notes after them.", "values": {"infrared_active_lines": 4, "strongest_line_cm-1": null, "as_calculated_for_the_unstable_structure": {"strongest_line_cm-1": 349, "its_intensity_km_per_mol": 5349, "total_intensity_km_per_mol": 11328, "highest_polar_longitudinal_frequency_cm-1": 426, "lines": [{"frequency_cm-1": -100, "symmetry": "T1g", "relative_intensity": null, "raman_active": false, "kinetic_energy": "S 100%"}, {"frequency_cm-1": 40, "symmetry": "T1u", "relative_intensity": 37, "raman_active": false, "kinetic_energy": "Ba 57%, S 36%"}, {"frequency_cm-1": 46, "symmetry": "T2g", "relative_intensity": null, "raman_active": true, "kinetic_energy": "Ba 100%"}, {"frequency_cm-1": 63, "symmetry": "T1u", "relative_intensity": 75, "raman_active": false, "kinetic_energy": "S 42%, Ta 35%, Y 17%"}, {"frequency_cm-1": 63, "symmetry": "T2u", "relative_intensity": null, "raman_active": false, "kinetic_energy": "S 100%"}, {"frequency_cm-1": 197, "symmetry": "T1u", "relative_intensity": 0, "raman_active": false, "kinetic_energy": "Y 66%, Ta 33%"}, {"frequency_cm-1": 199, "symmetry": "T2g", "relative_intensity": null, "raman_active": true, "kinetic_energy": "S 100%"}, {"frequency_cm-1": 305, "symmetry": "Eg", "relative_intensity": null, "raman_active": true, "kinetic_energy": "S 100%", "motion": "stretches Ta–S"}, {"frequency_cm-1": 349, "symmetry": "T1u", "relative_intensity": 100, "raman_active": false, "kinetic_energy": "S 94%", "motion": "stretches Ta–S"}, {"frequency_cm-1": 472, "symmetry": "A1g", "relative_intensity": null, "raman_active": true, "kinetic_energy": "S 100%", "motion": "stretches Ta–S"}]}}, "structure": {"cell": {"a": 10.07}, "sites": [["Ba", "8c", 0.25, 0.25, 0.25], ["Y", "4a", 0, 0, 0], ["Ta", "4b", 0.5, 0.5, 0.5], ["S", "24e", 0.2604, 0, 0]], "relaxed_in": "r²SCAN+rVV10", "starting_structure": "a calculated one from the Open Quantum Materials Database"}, "ground_state": {"method": "r²SCAN+rVV10", "program": "dft", "energy_above_hull_meV_per_atom": 76, "magnetic_order": "none"}, "notes_on_the_results": {"notes": ["No line or strength counts as a value, since the structure is unstable.", "The Born charges, as means over directions and each element's atoms, are 2.89 for Ba, 5.99 for Y, 9.15 for Ta and −3.49 for S. A line's dipole needn't follow from the mean Born charges, since their principal values run from −6.04 to −2.21 for S. A flat surface's strongest phonon polariton, at which the permittivity is −1, lies at 417 cm⁻¹.", "An imaginary frequency means that in r²SCAN+rVV10 the crystal would distort along that vibration. Moving the atoms along the vibration at 100i cm⁻¹ would lower the space group to I4/m, R-3 or C2/m, or further, depending on how its components are combined.", "The remaining notes are on the crystal's structure and ground state.", "At its size, the gap in r²SCAN+rVV10 is typically 20 to 40% too narrow, by our tests, and can be under half the real one."]}, "run_times": {"this_property": ["r²SCAN+rVV10 finite-difference Γ-point phonons with their ground state (10 atoms, 5×5×5 k-mesh): 48 s on 16 vCPUs (Intel Xeon).", "r²SCAN DFPT permittivity and Born charges with their ground state (10 atoms, 5×5×5 k-mesh, further k-points of its own for the field's response): 21 s on 16 vCPUs (Intel Xeon).", "Together these used 18 vCPU-minutes."]}}